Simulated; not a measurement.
{"formula": "Y3Se2S2", "space_group": "C2/m", "property": "Bader charges", "method": {"name": "r²SCAN+rVV10, with Bader's analysis of the density", "program": "our DFT code", "known_error": "In our tests on over 100 crystals, our DFT code's and VASP's mean charges of an element differed by 0.01 e in the median, and by about 0.3 e at most, in perchlorates, where our DFT code's match a calculation with all the electrons."}, "notes": ["A Bader charge is not an oxidation state: in a salt it's usually smaller, and in an alloy it also counts how the atoms share the space.", "Our own script averages the atoms' charges, and gives any maximum of the density on a bond between two like atoms of a non-metal or metalloid to those atoms.", "Electrons between the atoms, as in an electride, count as an atom's unless the density has a maximum there."], "values": {"mean_charges_e": {"Y": 1.89, "Se": -1.33, "S": -1.51}, "mean_basin_volumes_Å3": {"Y": 15.0, "Se": 35.8, "S": 29.7}}, "structure": {"cell": {"a": 12.977, "b": 3.947, "c": 6.973, "beta": 99.54}, "sites": [["Y", "2a", 0, 0, 0], ["Y", "4i", 0.2428, 0, 0.7471], ["Se", "4i", 0.1229, 0, 0.3728], ["S", "4i", 0.3723, 0, 0.1093]], "relaxed_in": "r²SCAN+rVV10", "starting_structure": "a calculated one from the Alexandria database"}, "ground_state": {"method": "r²SCAN+rVV10", "program": "our DFT code", "energy_above_hull_meV_per_atom": 2, "magnetic_order": "none"}, "run_times": {"this_property": ["Our DFT code, r²SCAN+rVV10 single point with Bader charges (7 atoms, 600 k-points): 12 s on 16 vCPUs (AMD EPYC)."]}}